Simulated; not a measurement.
{"what": "The passage of one Cl atom through graphene with a four-atom hole (one C and its three neighbours) whose 6 rim atoms each carry one H.", "series": ["Non-metal atoms through graphene with a four-atom hole (one C and its three neighbours) whose 6 rim atoms each carry one H (the atom changes)", "Cl atoms through openings in graphene (the opening changes)"], "method": "Plane-wave PAW DFT in VASP 6.6.1, with Gaussian smearing of 0.05 eV, and a correction of the energy for the cell's dipole. Structures, and every value that names no other method, are from r²SCAN+rVV10 on a shifted 2×2 k-mesh, at its own lattice constant. Structures, paths and vibrations are on quicker settings (450 eV, coarser grids and softer datasets), and the values under energies are single points at 500 eV. At each minimum and top the next lower total moment was tried too. So was the next higher, if the free guest and the empty sheet have that much, if moments were opposed, or if the gap for turning a spin was under 1.2 eV. Where a low-lying state had two or more unpaired electrons on separate atoms, one start with those opposed was tried as well. The values of HSE06+D3(BJ), rev-vdW-DF2, RPBE+D3(0) are single points at those structures, from r²SCAN+rVV10's lowest spin state and any of another total within 0.4 eV, and not their own minima or saddles. D3 is added by the library dftd3, with no three-body term. Each value under energies includes the change that r²SCAN+rVV10 gave on a shifted 4×4 k-mesh. The periodic cell is neutral, with one guest, and the sheet free-standing, with no substrate or field. Spin is collinear, with no spin–orbit coupling. Energies are static, with no zero-point or thermal terms, except where they say so.", "search": "The learned potential PET-MAD-S 1.6 proposed the structures: it dropped the atom on up to ten spots of each face (or of one, where they're alike) and put it at 16 random places in the sheet, all within 3.1 Å of the defect's middle, and relaxed 3 ways through, of which 2 had their minima relaxed in DFT. The minima and tops given here were then relaxed in r²SCAN+rVV10, with every atom free and the cell fixed, by our own optimiser. A hop's images were roughly relaxed across it, each with a spring to its proposed place, and its saddle was then converged with no spring. A saddle's order was tested only in the guest's own vibrations. The atom was also dropped into the widest channel in r²SCAN+rVV10 itself, and straight over the potential's best landing if that lay within the sheet and no other drop had reached it. The potential disfavours an unbonded atom, so DFT also followed the way straight through the widest channel. The path is the lowest over all those hops, which may be joined through copies by symmetry. Hops that looked far lower than the highest weren't climbed. No path was tried on which the atom stays behind in place of one of the sheet's, or carries one away, so a lower route may exist.", "lab_check": "This kind missed its only measured barrier: r²SCAN+rVV10 gives 4.2 eV for H through flat graphene, four times the 1.0 eV that one lab infers for it (Sun et al., arXiv:1912.09220), perhaps of another process. H's binding to graphene is within 3% of a value inferred from its lifetime on graphite, and Si's bond in graphene's vacancy within 4% of its imaged length. Six of seven observed sites or moments are right. The exception is H on h-BN, which is seen on B in a thin film, and here rests unbonded. Nothing is checked for the chalcogenides, or for a barrier at a defect.", "known_errors": "The search can miss a lower path or minimum. Two random cases that were searched again, harder and from another seed, gave the same within 1 meV, which is too few to say how often. The cell's size is still untested for atoms. The other functionals are at the main one's lattice constant, so part of their spread is strain. In graphene and h-BN, RPBE gains about 0.8 eV for each Å by which the sheet's bonds lengthen in all, which can be most of a low barrier, and rev-vdW-DF2 a third of that. ", "definitions": "A minimum counts if the guest has pulled none of the sheet's atoms from its place and lies within 3.9 Å of the defect's axis, or else only where no other was found. A landing is the lowest such one that an atom dropped from that side relaxed into, which can lie within the sheet, or any lower one on the paths at over 0.5 Å from the middle on that side, if the way from there has the same top. A barrier is the path's top over that landing, so it leaves out the energy to get away again afterwards. The binding energy is the free atom's and the empty sheet's, less that of the deepest minimum that counts, which needn't lie on the path. A height is over the sheet's middle plane, as that lies about the atom. ", "empty_sheet": {"cell": "C68H6", "lattice_constant_A": 2.456, "faces_are_alike": true, "widest_straight_channel_radius_to_the_nuclei_A": 1.65, "buckling_A": 1.88, "cell_moment_muB": {"r²SCAN+rVV10": 2.0, "HSE06+D3(BJ)": 2.0, "rev-vdW-DF2": 2.0, "RPBE+D3(0)": 2.0}, "about": "It was relaxed from the lowest form that an earlier search, in our DFT code, had found from starts near the plain cut. One whose atoms have hopped to other sites could be lower.", "largest_move_as_the_opening_relaxed_A": 1.59}, "free_atom_moment_muB": {"r²SCAN+rVV10": 1.0, "HSE06+D3(BJ)": 1.0, "rev-vdW-DF2": 1.0, "RPBE+D3(0)": 1.0}, "energies": {"barrier_from_above_eV": {"r²SCAN+rVV10": 1.69, "HSE06+D3(BJ)": 1.72, "rev-vdW-DF2": 1.6, "RPBE+D3(0)": 1.58}, "binding_energy_eV": {"r²SCAN+rVV10": 1.84, "HSE06+D3(BJ)": 1.87, "rev-vdW-DF2": 2.08, "RPBE+D3(0)": 1.89}, "top_over_the_free_atom_eV": {"r²SCAN+rVV10": -0.16, "HSE06+D3(BJ)": -0.16, "rev-vdW-DF2": -0.49, "RPBE+D3(0)": -0.31}, "deepest_minimum_over_half_a_molecule_of_Cl₂_eV": {"r²SCAN+rVV10": -0.55, "HSE06+D3(BJ)": -0.55, "rev-vdW-DF2": -0.66, "RPBE+D3(0)": -0.59}, "top_over_half_a_molecule_of_Cl₂_eV": {"r²SCAN+rVV10": 1.13, "HSE06+D3(BJ)": 1.16, "rev-vdW-DF2": 0.93, "RPBE+D3(0)": 0.99}, "deepest_minimum_over_an_adatom_on_the_perfect_sheet_eV": {"r²SCAN+rVV10": -0.96, "HSE06+D3(BJ)": -1.19, "rev-vdW-DF2": -1.02, "RPBE+D3(0)": -0.9}, "top_over_an_adatom_on_the_perfect_sheet_eV": {"r²SCAN+rVV10": 0.73, "HSE06+D3(BJ)": 0.52, "rev-vdW-DF2": 0.58, "RPBE+D3(0)": 0.68}}, "agreement": {"barrier_from_above": "The 4 functionals span 0.14 eV (8% of r²SCAN+rVV10's value), and agree on the sign.", "binding_energy": "The 4 functionals span 0.24 eV (13% of r²SCAN+rVV10's value), and agree on the sign.", "top_over_the_free_atom": "The 4 functionals span 0.33 eV (206% of r²SCAN+rVV10's value), and agree on the sign.", "note": "At the top the sheet's bonds are 0.32 Å longer in all than at the landing. By a fit across our cases, that alone lowers RPBE+D3(0)'s value by about 0.3 eV, as the sheet isn't at its own lattice constant, so the spread here isn't that of the fully relaxed methods."}, "the_guest's_vibrations_per_cm": {"about": "Harmonic, and negative where imaginary. The sheet is held still, so the top's lowest, which is taken as the one along the path, can be real. Those under about 100, or 200 for H, are within the noise.", "at_the_landing_from_above": [121, 141, 281], "at_the_top": [97, 283, 360]}, "what_zero_point_energy_would_add_to_the_barrier_eV": 0.01, "rates": {"about": "Passages a second of an atom at the upper landing, by harmonic transition-state theory with no tunnelling: the prefactor times exp(−barrier/kT). The prefactor has only the guest's own vibrations and zero-point energy, with the sheet held still and soft or imaginary modes taken as at least 50 cm⁻¹, so it's rough, by a factor of ten or more. It leaves out getting away on the far side, and the atom's leaving, pairing or etching the sheet by easier ways.", "at_25_C": {"log10_of_the_prefactor_per_s": 12.1, "log10_of_the_rate_per_s": {"r²SCAN+rVV10": -16.5, "HSE06+D3(BJ)": -17.0, "rev-vdW-DF2": -14.9, "RPBE+D3(0)": -14.6}, "spread_in_decades": 2.4}, "at_400_C": {"log10_of_the_prefactor_per_s": 12.1, "log10_of_the_rate_per_s": {"r²SCAN+rVV10": -0.5, "HSE06+D3(BJ)": -0.7, "rev-vdW-DF2": 0.2, "RPBE+D3(0)": 0.3}, "spread_in_decades": 1.0}}, "landing_from_above": {"height_A": 2.24, "nearest_neighbours_A": {"C": [1.9]}, "moment_in_the_guest's_paw_sphere_muB": 0.02, "guest_bader_charge_e": -0.32, "largest_move_of_a_sheet_atom_A": 1.72, "cell_moment_muB": {"r²SCAN+rVV10": 1.0, "HSE06+D3(BJ)": 1.0, "rev-vdW-DF2": 1.0, "RPBE+D3(0)": 1.0}}, "top_of_the_path": {"height_A": 0.43, "nearest_neighbours_A": {"C": [1.82]}, "moment_in_the_guest's_paw_sphere_muB": 0.0, "guest_bader_charge_e": -0.28, "largest_move_of_a_sheet_atom_A": 1.08, "cell_moment_muB": {"r²SCAN+rVV10": 1.0, "HSE06+D3(BJ)": 1.0, "rev-vdW-DF2": 1.0, "RPBE+D3(0)": 1.0}, "energy_of_deforming_the_sheet_alone_eV": 1.93}, "held_in_the_widest_channel": {"about": "In r²SCAN+rVV10 on the quicker settings, with the atom held at the height at which that is narrowest, and all else roughly relaxed on a spring. It needn't be a minimum or a saddle.", "over_the_free_atom_eV": -0.21}, "path": {"about": "From above to below, in r²SCAN+rVV10 on the quicker settings and the coarser mesh. Energies count from the landing from above, and the images' include the smearing's entropy. Images are only roughly relaxed, on springs, and can lie a few per cent over a saddle. Of two humps in a hop that mirror each other only one was climbed.", "steps": [{"minimum_eV": 0.0, "height_A": 2.24, "nearest_neighbours_A": {"C": [1.9]}}, {"hop": "climbed", "top_eV": 1.68, "images_height_A": [2.24, 2.19, 1.99, 1.75, 1.9, 1.99, 1.63, 1.08, 0.43, -0.19, -0.81, -1.32, -1.6, -2.24, -2.22, -1.72, -1.98, -2.18, -2.24], "images_eV": [0.0, 0.04, 0.11, 0.2, 0.42, 0.41, 0.98, 1.5, 1.68, 1.48, 0.98, 1.24, 0.96, 0.3, 0.34, 0.27, 0.13, 0.06, 0.0], "images_cell_moment_muB": [1.0, 1.0, 1.0, 1.0, 1.0, 1.0, 1.0, 1.0, 1.0, 1.0, 1.0, 1.0, 1.0, 1.0, 1.0, 1.0, 1.0, 1.0, 1.0], "its_dips_relaxed": [{"minimum_eV": 0.38, "height_A": -1.71, "nearest_neighbours_A": {"C": [1.78]}}]}, {"minimum_eV": 0.0, "height_A": -2.24, "nearest_neighbours_A": {"C": [1.9]}}], "crosses_this_far_from_the_axis_A": 0.8}, "structures": {"about": "Cartesian positions in Å, from r²SCAN+rVV10, of the guest and then of 24 of the sheet's atoms about its way.", "cell": [[14.737, 0.0, 0.0], [-7.368, 12.762, 0.0], [0.0, 0.0, 14.0]], "empty": ["C -1.37 2.21 0.94", "C -1.26 3.56 0.55", "C 1.23 -2.29 -0.94", "C 2.45 -2.87 -0.55", "C 2.52 0.05 -0.02", "C 3.68 -0.70 -0.20", "C 1.30 2.15 0.02", "C 2.51 1.45 0.00", "C 1.24 3.54 0.20", "C -3.67 -0.69 0.26", "C -3.65 -2.11 0.00", "C -2.43 -2.83 -0.26", "C -2.55 0.05 0.68", "C -3.72 2.15 0.34", "C -2.54 1.46 0.69", "C 0.00 -4.30 -0.34", "C -1.23 -2.23 -0.68", "C -0.01 -2.93 -0.69", "H -1.23 -1.19 -0.97", "H -1.64 -0.48 0.97", "H -0.53 1.70 1.39", "H 0.41 1.59 -0.17", "H 1.58 -0.44 0.17", "H 1.21 -1.31 -1.39"], "landing_from_above": ["Cl 1.41 -2.22 2.36", "C -1.32 2.19 0.68", "C -1.24 3.52 0.25", "C 1.25 -2.19 0.47", "C 2.48 -2.84 -0.04", "C 2.57 0.06 -0.86", "C 3.69 -0.69 -0.50", "C 1.30 2.17 -0.66", "C 2.52 1.46 -0.67", "C 1.24 3.52 -0.27", "C -3.71 -0.69 0.48", "C -3.68 -2.12 0.28", "C -2.45 -2.84 0.15", "C -2.61 0.09 0.90", "C -3.73 2.15 0.29", "C -2.54 1.47 0.66", "C 0.00 -4.30 0.14", "C -1.19 -2.21 0.05", "C -0.01 -2.89 0.17", "H -1.12 -1.14 -0.11", "H -1.77 -0.38 1.39", "H -0.42 1.67 0.99", "H 0.40 1.65 -0.93", "H 1.69 -0.43 -1.26", "H 1.18 -1.13 0.31"], "top_of_the_path": ["Cl -0.50 -0.73 0.34", "C -1.45 2.25 1.21", "C -1.27 3.55 0.70", "C 1.26 -2.34 -1.12", "C 2.50 -2.90 -0.76", "C 2.56 0.04 -0.17", "C 3.72 -0.70 -0.39", "C 1.32 2.14 0.13", "C 2.53 1.44 -0.04", "C 1.25 3.52 0.31", "C -3.72 -0.66 0.57", "C -3.63 -2.09 0.28", "C -2.42 -2.79 -0.03", "C -2.78 0.11 1.26", "C -3.75 2.17 0.44", "C -2.65 1.52 1.03", "C 0.03 -4.30 -0.46", "C -1.19 -2.11 -0.63", "C 0.05 -2.95 -0.82", "H -1.50 -1.61 -1.56", "H -2.10 -0.38 1.94", "H -0.61 1.75 1.70", "H 0.40 1.57 0.04", "H 1.64 -0.47 0.00", "H 1.23 -1.34 -1.53"]}, "run_times": ["r²SCAN+rVV10 relaxations of the perfect sheet's unit in VASP, at eight lattice constants (2 atoms): 292 s on 8 vCPUs (AMD EPYC).", "r²SCAN+rVV10 relaxation in VASP, with any trials of other spin states, 10 runs (74 to 75 atoms): 1,979 to 5,702 s each on 16 vCPUs (AMD EPYC, Intel Xeon).", "a search for resting places and paths, by the learned potential PET-MAD-S 1.6 (75 atoms): 614 s on 8 vCPUs (Intel Xeon).", "r²SCAN+rVV10 relaxation of one image across its path, in VASP, 78 runs (75 atoms): 889 to 23,163 s each on 16 vCPUs (AMD EPYC, Intel Xeon).", "r²SCAN+rVV10 search for a saddle in VASP, with the guest's vibrations and any trials of other spin states there, 5 runs (75 atoms): 4,491 to 9,981 s each on 16 vCPUs (AMD EPYC, Intel Xeon).", "r²SCAN+rVV10 relaxation of one image across its path, in VASP, 2 runs (75 atoms): 6,574 to 7,451 s each on 32 vCPUs (Intel Xeon).", "r²SCAN+rVV10 search for a saddle in VASP, which didn't settle (75 atoms): 2,781 s on 16 vCPUs (AMD EPYC).", "single points in VASP, with any trials of other spin states, by r²SCAN+rVV10, rev-vdW-DF2, RPBE+D3(0), 3 runs (74 to 75 atoms): 7,289 to 7,992 s each on 16 vCPUs (AMD EPYC, Intel Xeon).", "single points in VASP, with any trials of other spin states, by r²SCAN+rVV10, HSE06+D3(BJ), 3 runs (74 to 75 atoms): 2,400 to 9,113 s each on 32 vCPUs (AMD EPYC).", "single points in VASP, with any trials of other spin states, by r²SCAN+rVV10 (74 atoms): 3,018 s on 16 vCPUs (Intel Xeon).", "the guest's vibrations by finite differences, in r²SCAN+rVV10, in VASP (75 atoms): 2,528 s on 16 vCPUs (AMD EPYC).", "single points in VASP, with any trials of other spin states, by r²SCAN+rVV10, rev-vdW-DF2, RPBE+D3(0), 2 runs (1 to 2 atoms): 192 to 544 s each on 8 vCPUs (AMD EPYC).", "single points in VASP, with any trials of other spin states, by r²SCAN+rVV10, HSE06+D3(BJ), 2 runs (1 to 2 atoms): 138 to 360 s each on 8 vCPUs (AMD EPYC, Intel Xeon).", "single points in VASP, with any trials of other spin states, by r²SCAN+rVV10 (1 atoms): 139 s on 8 vCPUs (AMD EPYC).", "r²SCAN+rVV10 relaxation in VASP, with any trials of other spin states (2 atoms): 203 s on 8 vCPUs (Intel Xeon)."]}